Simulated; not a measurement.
{"formula": "C22H18CoN2O10", "space_group": "P-1", "property": "magnetic ground state among collinear orders", "method": {"name": "r²SCAN+rVV10", "program": "dft", "known_error": "On insulators without a U in our tests, it told rightly whether a magnet has a net moment or is an antiferromagnet in 124 of 135, missed measured ordered moments by 0.4 μB on average, and gave an order to 9 of 22 that really have none. Its competing phases and elements may have used one too. Put on one zero, their energies agreed within 0.13 meV per atom in nine of ten, but about one magnetic run in fifty ended in another state."}, "notes": ["The moments are spins alone, and a site's is that within a sphere whose radius is about 0.4 of its atom's shortest bond.", "Without a U, the gap in r²SCAN+rVV10 of a compound with moments on an open d shell can be several times too narrow."], "caution": "Some of these results are doubtful; see the notes after them.", "values": {"magnetic_order": "ferromagnetic", "kind_of_order_is_decided_in_this_method": false, "net_moment_μB_per_formula_unit": 3.0, "magnetisation_T": 0.074, "site_moments_μB": {"Co": 2.61}, "list_of_orders": [{"order": "spins opposed in none of the Co–Co pairs at 6.82 Å, all at 8.28 Å and none at 8.92 Å", "energy_meV_per_magnetic_atom": -0.5}, {"order": "spins opposed in none of the Co–Co pairs at 6.82 Å, none at 8.28 Å and all at 8.92 Å", "energy_meV_per_magnetic_atom": -0.3}, {"order": "spins opposed in all of the Co–Co pairs at 6.82 Å, none at 8.28 Å and all at 8.92 Å", "energy_meV_per_magnetic_atom": -0.2}, {"order": "spins opposed in all of the Co–Co pairs at 6.82 Å, all at 8.28 Å and none at 8.92 Å", "energy_meV_per_magnetic_atom": -0.2}, {"order": "parallel spins", "energy_meV_per_magnetic_atom": 0}]}, "structure": {"cell": {"a": 6.819, "b": 8.277, "c": 8.916, "alpha": 104.71, "beta": 90.8, "gamma": 103.54}, "sites": [["N", "2i", 0.028, 0.8465, 0.153], ["H", "2i", 0.0715, 0.6732, 0.6242], ["H", "2i", 0.1131, 0.388, 0.9968], ["H", "2i", 0.1232, 0.554, 0.8029], ["H", "2i", 0.156, 0.0665, 0.3231], ["H", "2i", 0.1765, 0.9205, 0.5302], ["H", "2i", 0.3138, 0.863, 0.8867], ["H", "2i", 0.3081, 0.0237, 0.8248], ["H", "2i", 0.4292, 0.1843, 0.4366], ["H", "2i", 0.4458, 0.6626, 0.049], ["Co", "1a", 0, 0, 0], ["C", "2i", 0.0265, 0.5856, 0.509], ["C", "2i", 0.0278, 0.6683, 0.3836], ["C", "2i", 0.0489, 0.325, 0.8789], ["C", "2i", 0.0531, 0.417, 0.7693], ["C", "2i", 0.1038, 0.9282, 0.2992], ["C", "2i", 0.1099, 0.8459, 0.4152], ["C", "2i", 0.3863, 0.2872, 0.1799], ["C", "2i", 0.4491, 0.4028, 0.343], ["C", "2i", 0.4576, 0.3232, 0.4619], ["C", "2i", 0.4948, 0.5835, 0.383], ["C", "2i", 0.4965, 0.315, 0.7335], ["O", "2i", 0.2006, 0.2219, 0.1497], ["O", "2i", 0.2236, 0.9305, 0.8614], ["O", "2i", 0.4185, 0.5933, 0.1287], ["O", "2i", 0.4139, 0.1608, 0.7023], ["O", "2i", 0.4762, 0.7415, 0.9096]], "relaxed_in": "r²SCAN+rVV10", "starting_structure": "a measured one from the Crystallography Open Database"}, "ground_state": {"method": "r²SCAN+rVV10", "program": "dft", "energy_above_hull_meV_per_atom": 185}, "notes_on_the_results": {"notes": ["By their coarse meshes of k-points, the list's energies can be several meV off.", "The lowest orders that were compared lie within 1 meV per magnetic atom of each other, so in this method the crystal would order only below about 10 K, if at all, unless other pairs of spins couple more strongly.", "The magnetic order is undecided, since the lowest states are too close to rank with confidence. One of them has opposed spins and no net moment, and the values are for another.", "No state is clearly lower than this one, of those found from nine collinear starts. The list's distances and energies, per Co, are from rougher runs with fewer k-points, on the structure relaxed from parallel spins. With the full k-points, and relaxed only where that promised a gain, the best other state lies 0.3 meV per Co lower. That is so slight that parallel spins are shown by convention. The list leaves out further states, from −0.1 up.", "Other spin states of Co were relaxed from the one that is given, of a net 3 μB per Co, with any net moment held. They kept its symmetry, so another distortion could lower them. The state of 1 μB lies 284 meV per Co higher."]}}